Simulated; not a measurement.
{"formula": "TlTiWO5F", "space_group": "Ima2", "property": "relaxed structure and formation energy", "method": {"name": "r²SCAN", "program": "our DFT code", "known_error": "On oxides and halides in our tests, it missed measured formation enthalpies by 0.07 eV per atom and volumes by 1% on average. Its competing phases and elements may have used any of our builds. Put on one zero, their energies agreed within 0.13 meV per atom in nine of ten, but about one magnetic run in fifty ended in another state."}, "notes": ["A learned potential took the relaxation's first steps, and DFT finished it. No distortion of lower symmetry was looked for, except any that an order of spins or orbitals brings, so the crystal may be unstable against one.", "The values with spin–orbit coupling rest on a further run, with no atom moved. All the others leave it out. In our tests on six compounds, our DFT code and VASP differed by 0.01 eV per atom on average in the coupling's effect on the formation energy.", "The hull is built from a list of measured and predicted phases of these elements, in the same method. Most of those were relaxed by a learned potential and then loosely by DFT, which in a few left the potential's cell as it was.", "In our tests the cohesive energies of 22 transition metals missed by 0.4 eV per atom on average, and a compound carries its elements' errors in proportion.", "Without spin–orbit coupling, which lowers free atoms of Tl, Pb, Bi and Po, the cohesive energy is too high.", "A label such as O1 counts that element's sites, in the structure's order.", "Our list of phases has no other structure of this formula, so none was compared.", "The relaxed crystal is itself among the listed phases, one from the Materials Project.", "In a wide-gap oxide of Ti, V, Nb, Ta, Mo or W, the gap in r²SCAN is typically 0 to 15% below the measured edge of absorption, by our tests."], "values": {"formation_energy_eV_per_atom": -2.568, "energy_above_hull_meV_per_atom": 22, "cohesive_energy_eV_per_atom": 5.88, "band_gap_eV": 3.39, "gap_is_direct": false, "least_direct_gap_eV": 3.46, "density_g_per_cm3": 6.52, "volume_Å3_per_atom": 15.14, "magnetic_order": "none", "formation_energy_with_spin_orbit_eV_per_atom": -2.541, "band_gap_with_spin_orbit_eV": 3.34, "least_direct_gap_with_spin_orbit_eV": 3.4, "dimensions_of_bonding": 3, "is_polar": true, "nearest_neighbours_Å": {"W–O": 1.79, "Ti–O": 1.8, "Ti–F": 1.99, "Tl–O": 2.71}, "neighbours": {"Tl": "4 O (2 at 2.71, 1 at 2.94 and 1 at 3.13 Å) [TlO₄, all to one side, with angles of 57, 103, 114 and 121°; 4 more O at 3.33 Å]", "Ti": "4 O (2 at 1.80 and 2 at 2.05 Å) and 2 F at 1.99 Å [TiO₄F₂ octahedron, uneven bonds, angles 81 to 97°]", "W": "6 O (2 at 1.79, 2 at 1.93 and 2 at 2.04 Å) [WO₆ octahedron, uneven bonds, angles 81 to 100°]", "O1": "2 W at 1.93 Å (139° apart) and 2 Tl at 2.94 and 3.13 Å", "O2": "1 Ti at 1.80 Å, 1 W at 2.04 Å (Ti–O–W 136°) and 1 Tl at 2.71 Å", "O3": "1 W at 1.79 Å and 1 Ti at 2.05 Å (W–O–Ti 149°)", "F": "2 Ti at 1.99 Å (139° apart)"}, "shortest_distances_of_other_pairs_Å": {"Tl–F": 3.39, "Ti–W": 3.56, "W–W": 3.62, "Ti–Ti": 3.72, "Tl–W": 3.8, "Tl–Ti": 3.88}, "lowest_mixture_of_other_formulas": [{"formula": "Tl2TiW3O12", "space_group": "C2", "share_of_atoms": 0.667, "formation_energy_eV_per_atom": -2.305, "structure_is_by_analogy": true}, {"formula": "TiO2", "space_group": "I4_1/amd", "share_of_atoms": 0.167, "formation_energy_eV_per_atom": -3.326, "structure_is_from": "the Materials Project"}, {"formula": "Tl2TiF6", "space_group": "P-3m1", "share_of_atoms": 0.167, "formation_energy_eV_per_atom": -2.999, "structure_is_from": "the Materials Project"}], "energy_above_that_mixture_meV_per_atom": 22}, "structure": {"cell": {"a": 7.243, "b": 10.176, "c": 7.394}, "sites": [["Tl", "4b", 0.25, 0.1402, 0], ["Ti", "4b", 0.25, 0.7309, 0.358], ["W", "4a", 0, 0, 0.5907], ["O", "4b", 0.25, 0.064, 0.6171], ["O", "8c", 0.0634, 0.6218, 0.3005], ["O", "8c", 0.0658, 0.6269, 0.935], ["F", "4b", 0.25, 0.6815, 0.618]], "relaxed_in": "r²SCAN", "before_relaxation": {"source": "a calculated one from the Materials Project", "space_group": "Ima2", "cell": {"a": 7.368, "b": 10.252, "c": 7.478}, "sites": [["Tl", "4b", 0.25, 0.1461, 0], ["Ti", "4b", 0.25, 0.7348, 0.343], ["W", "4a", 0, 0, 0.5793], ["O", "4b", 0.25, 0.0664, 0.5992], ["O", "8c", 0.0646, 0.6227, 0.283], ["O", "8c", 0.0659, 0.6279, 0.9167], ["F", "4b", 0.25, 0.6814, 0.6007]]}}, "notes_on_the_results": {"notes": ["Through its 4 O, Tl shares edges with 2 W, and corners with 2 Tl (Tl–O–Tl 91°), 2 Ti and 2 W. Through its 4 O and 2 F, Ti shares corners with 2 Tl, 2 Ti (Ti–F–Ti 139°) and 4 W. Through its 6 O, W shares edges with 2 Tl, and corners with 2 Tl, 4 Ti and 2 W (W–O–W 139°).", "The formation energy is relative to hcp Tl, ω-Ti (lower in r²SCAN than its usual form), bcc W, O₂ molecules and F₂ molecules.", "The TiO₂ in the mixture lies 14 meV per atom below its usual form, which is in space group P4_2/mnm (COD 9001681).", "No moments survive from a start with parallel spins.", "The band gap is indirect, from a point near k = (0.33, 0.54, 0.44) to Γ. The least direct gap lies at a point near k = (0.67, 0, 0). Here k is in the reciprocal axes of the conventional cell."]}, "run_times": {"relaxation_and_ground_state": ["The learned potential PET-MAD, first guess at the structure, which DFT may not use (18 atoms): 10 s on 4 vCPUs (Intel Xeon).", "Our DFT code, r²SCAN single point, 2 runs (18 atoms): 9 s (3×3×3 k-mesh) and 38 s (45 k-points, spin-polarised) on 4 vCPUs (Intel Xeon).", "Our DFT code, r²SCAN relaxation, 2 runs (18 atoms): 6 s (5×5×5 k-mesh, 2 steps) and 11 s (45 k-points, 9 steps) on 16 vCPUs (AMD EPYC).", "Our DFT code, r²SCAN single point with band energies, 2 runs (18 atoms, 45 k-points): 14 s (bands at 42 k-points) and 18 s (bands at 55 k-points) on 16 vCPUs (Intel Xeon).", "Our DFT code, r²SCAN single point with band energies (18 atoms, 45 k-points, bands at 36 k-points): 28 s on 4 vCPUs (Intel Xeon).", "Our DFT code, r²SCAN+SOC single point with band energies (18 atoms, 3×3×3 k-mesh, bands at 12 k-points): 17 s on 16 vCPUs (Intel Xeon).", "Together these used 23 vCPU-minutes."]}}